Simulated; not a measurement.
{"formula": "LiNbI6", "space_group": "C2/m", "property": "spin–orbit splittings at the band edges", "method": {"name": "r²SCAN with spin–orbit coupling", "program": "dft", "known_error": "In our tests on 11 semiconductors with no atom heavier than tellurium, r²SCAN's split-off energies were typically 5% under the measured ones (in Carrier and Wei, arXiv:cond-mat/0403409), while its gaps are usually too narrow, and its spin splittings have had only one test against measurement (Sakano et al., arXiv:1205.3005)."}, "notes": ["The bands, and so the gap, were made self-consistent with spin–orbit coupling, with no atom moved.", "The crystal has an inversion, which with time reversal keeps every level twofold, so no band's spins are split.", "Coordinates of k are in the reciprocal axes of the conventional cell.", "The remaining notes are on the crystal's structure and ground state.", "With spin–orbit coupling a gap in r²SCAN+rVV10 is usually too narrow, so it needn't be nearer the real one than the gap without."], "caution": "Some of these results are doubtful; see the notes after them.", "values": {"r²SCAN_gap_without_the_coupling_eV": 0.61, "r²SCAN_gap_with_the_coupling_eV": 0.33, "valence_top_at": "Γ", "conduction_bottom_at": "zone-boundary point k = (0.5, 0.5, −0.5)", "valence_spin_splitting_meV": 0, "valence_spin_splitting_coefficient_α_eV_Å": 0, "conduction_spin_splitting_meV": 0, "conduction_spin_splitting_coefficient_α_eV_Å": 0}, "structure": {"cell": {"a": 7.113, "b": 12.227, "c": 7.076, "beta": 111.4}, "sites": [["Li", "2a", 0, 0, 0], ["Nb", "2d", 0, 0.5, 0.5], ["I", "4i", 0.2654, 0, 0.7326], ["I", "8j", 0.2415, 0.3376, 0.7443]], "relaxed_in": "r²SCAN+rVV10", "starting_structure": "a calculated one from the Alexandria database"}, "ground_state": {"method": "r²SCAN+rVV10", "program": "dft", "energy_above_hull_meV_per_atom": 45, "magnetic_order": "none"}, "notes_on_the_results": {"notes": ["In so narrow a gap the coupling may have inverted the bands, which this calculation doesn't check.", "Without the coupling, neither edge is a threefold level that lies clear of the other bands, so no split-off energy is given.", "The remaining notes are on the crystal's structure and ground state.", "At its size, the gap in r²SCAN+rVV10 is typically 20 to 40% too narrow, by our tests, and can be under half the real one."]}, "run_times": {"this_property": ["r²SCAN single point, 2 runs (8 atoms): 18 s (32 k-points) and 27 s (135 k-points) on 4 vCPUs (Intel Xeon).", "r²SCAN single point with band energies (8 atoms, 84 k-points, bands at 151 k-points): 21 s on 16 vCPUs (Intel Xeon).", "r²SCAN single point with band energies (8 atoms, 84 k-points, bands at 45 k-points): 30 s on 4 vCPUs (Intel Xeon).", "r²SCAN+SOC single point with band energies (8 atoms, 63 k-points, with a search for the band edges over many further k-points): 17 s on 16 vCPUs (Intel Xeon).", "Together these used 15 vCPU-minutes."]}}